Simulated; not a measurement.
{"material": "amorphous SiO₂/largely crystalline HfO₂ with an oxide layer of 75% Be and 25% In", "family": "dipole layers between amorphous silica and largely crystalline hafnia", "design": {"dopant": "In", "codopant": "Be", "share": 75}, "added_cations_1e14_per_cm2": {"Be": 5.44, "In": 1.81}, "method": "Learned potentials made this structure. NEP89 quenched the two films, and PET-MAD relaxed them, and then, with every mass set to 25 u, melted the middle of the stack at 5000 K, held it at 3200 K for 4.5 ps, cooled it to 1400 K in 9 ps and then to 100 K, and relaxed it. r²SCAN at 500 eV (PAW, Γ point, dipole correction) then relaxed it for up to 12 steps, towards 0.12 eV/Å. Atoms tagged 0 stayed where the potentials put them, and those tagged 2 moved as one body. The undoped stacks' and crystalline oxides' values were calculated beforehand in the DFT code, with the same PAW files. A threshold shift is the vacuum step of a blank, which is the same stack with a layer of HfO₂, less this stack's.", "check_against_measurements": "This method missed its check: for six elements, differences between mean shifts were 0.32 V off, where 0.25 was allowed and predicting no change gives 0.44. That supports a large change's direction, and not its size. The other quantities are unchecked. No measured shift was compared for Be. No measured shift was compared for In.", "limits": "There is no silicon channel, gate metal or fixed charge, and the layer was put at the interface by hand. The potentials have no explicit long-range electrostatics. PET-MAD's energies favour large dipoles more than r²SCAN's do, so it probably exaggerates differences between layers. The slab's free faces can set its gap. The melt's height is fixed by an assumed volume for each oxide, which the added thickness mostly repeats.", "note": "This is one small glass. Its step scatters from glass to glass by 0.6 to 1.2 V, depending on the layer, so only the mean of many is a prediction. A state's shares are as the DFT code divides it among the atoms, and another division would give other shares.", "zero_of_the_shifts": "The blank only adds HfO₂ to HfO₂, which should shift nothing, yet its vacuum step lies 0.26 ± 0.05 V from that of the stack with no layer, for an unknown cause. So the zero of these shifts is unsure by about that much, and those from the blank were mostly more negative than the measured ones.", "threshold_shift_of_all_cells_V": {"mean": 0.143, "standard_error": 0.076, "cells": 128, "mean_from_the_stack_with_no_layer": 0.407}, "r2SCAN": {"vacuum_step_hafnia_less_silica_eV": -1.415, "slab_gap_eV": 3.831, "highest_filled_state_shares": {"O": 0.94, "Si": 0.01, "Hf": 0.03, "Be": 0.0, "In": 0.02}, "lowest_empty_state_shares": {"O": 0.51, "Si": 0.01, "Hf": 0.15, "Be": 0.01, "In": 0.32}, "threshold_shift_V": 0.139, "largest_force_left_eV_per_angstrom": 0.058, "dopants": {"Be": {"effective_coordination_number": 3.03, "oxygen_bond_angstrom": 1.57, "share_of_its_oxygens_on_Si": 0.38, "share_of_its_oxygens_on_Hf": 0.62}, "In": {"effective_coordination_number": 5.25, "oxygen_bond_angstrom": 2.151, "share_of_its_oxygens_on_Si": 0.0, "share_of_its_oxygens_on_Hf": 1.0}}, "Si_O_Si_bridges": 42, "oxygens_on_one_Si": 12, "O_O_bonds": 0}, "structure_from_the_learned_potentials": {"cell_angstrom": [10.5, 10.5, 28.0], "elements": "O O O O O O Si O Si Si Si O O O O O Si Si Si O O O O O O Si Si Si O O O Si O O O O Si O O O O Si O O O O Si Si O O Si Si O O Si O O O O O Si Si Si Si O O O Si O O O Si O O Hf O O Hf Hf Hf O O O Hf O O O O Hf O O O Hf O O Hf O O O O Hf O Hf O O Hf O O O O O O Hf Hf Hf O Hf Hf O O O Hf Hf O Hf O O O Hf O Hf O O O O O O O O Hf Hf O O Hf O O Be Be O Be O O Be Be O O In Be In O O", "tags": "01000110010010111010110110011101111010000110111101110000110000011010101022221112112112212212212122211122122221112211111112221112121121212122221111111111111111111", "positions_angstrom": [[2.609, 7.785, 8.27], [6.538, 5.386, 11.636], [5.663, 5.964, 8.487], [4.306, 8.141, 6.322], [8.296, 1.01, 6.158], [8.2, 9.728, 12.722], [9.244, 2.637, 11.18], [8.242, 5.737, 7.482], [5.286, 4.387, 8.421], [0.095, 4.228, 13.465], [10.488, 8.053, 6.436], [6.395, 3.799, 7.411], [0.777, 5.336, 12.454], [2.153, 3.563, 5.702], [5.44, 3.708, 9.88], [1.044, 9.752, 9.635], [1.668, 5.929, 11.226], [8.825, 5.439, 5.996], [1.239, 8.184, 9.132], [3.838, 4.085, 7.759], [4.663, 0.844, 10.269], [3.024, 6.615, 11.913], [0.274, 1.742, 5.992], [7.604, 2.871, 11.212], [6.498, 8.001, 11.692], [6.728, 1.001, 6.489], [0.624, 3.317, 6.236], [4.26, 0.276, 11.769], [7.806, 6.778, 9.771], [9.693, 1.123, 10.744], [6.477, 1.127, 8.117], [5.772, 0.203, 9.273], [1.088, 3.591, 14.506], [4.248, 8.061, 13.914], [5.271, 3.64, 12.559], [6.797, 8.0, 7.506], [0.84, 3.541, 9.385], [1.538, 8.068, 5.918], [9.853, 0.628, 8.186], [2.889, 5.972, 6.247], [6.051, 10.086, 6.065], [3.174, 8.098, 12.709], [1.3, 1.965, 9.541], [4.785, 4.361, 5.342], [3.616, 2.296, 18.843], [1.8, 4.66, 10.142], [3.304, 5.887, 17.747], [0.249, 0.689, 9.544], [9.567, 6.902, 5.698], [9.859, 3.664, 10.075], [6.899, 9.597, 11.806], [7.498, 6.784, 11.358], [9.976, 4.324, 5.666], [4.895, 9.647, 8.386], [7.15, 6.618, 8.299], [6.222, 2.207, 5.505], [3.546, 1.444, 12.58], [1.057, 7.194, 10.402], [7.487, 4.775, 5.233], [0.604, 3.731, 7.79], [3.409, 4.463, 6.225], [5.507, 8.925, 7.068], [6.265, 3.812, 5.791], [6.272, 3.757, 11.243], [3.47, 9.335, 11.674], [0.049, 7.833, 8.088], [9.426, 5.079, 14.301], [2.859, 7.511, 6.686], [8.722, 6.685, 12.327], [9.984, 9.557, 6.087], [6.955, 10.097, 10.225], [9.77, 0.587, 6.579], [8.86, 3.591, 20.753], [1.867, 8.842, 20.76], [7.11, 10.255, 21.239], [3.61, 1.196, 22.767], [7.237, 4.848, 19.196], [0.912, 8.747, 15.141], [5.286, 7.648, 15.537], [5.362, 2.343, 22.341], [4.772, 9.4, 16.732], [8.467, 6.866, 17.861], [3.615, 8.887, 22.718], [0.045, 0.688, 17.115], [9.103, 9.668, 16.964], [1.863, 6.12, 20.951], [7.113, 6.446, 22.763], [0.112, 10.055, 18.991], [7.111, 5.005, 21.237], [1.862, 3.592, 20.756], [7.095, 8.027, 15.1], [5.365, 3.589, 20.754], [3.611, 10.255, 21.242], [7.041, 0.308, 15.118], [8.861, 8.84, 20.757], [8.378, 9.51, 14.713], [0.113, 6.446, 22.765], [5.36, 0.868, 20.953], [7.112, 1.197, 22.763], [9.773, 7.778, 14.615], [10.378, 6.088, 17.605], [1.137, 7.513, 16.751], [8.861, 2.343, 22.338], [3.613, 3.638, 22.712], [3.807, 4.862, 18.965], [1.864, 7.591, 22.343], [1.862, 0.87, 20.952], [0.111, 1.198, 22.765], [3.614, 6.444, 22.763], [1.834, 9.976, 16.888], [5.683, 10.422, 12.481], [3.697, 3.209, 14.633], [0.112, 10.256, 21.241], [3.612, 5.005, 21.237], [8.85, 8.677, 18.646], [10.404, 10.46, 15.057], [5.489, 3.376, 18.663], [1.734, 8.697, 18.553], [7.164, 2.265, 18.58], [4.034, 5.933, 16.3], [7.214, 3.577, 15.181], [5.363, 7.592, 22.339], [1.862, 2.342, 22.341], [0.111, 8.888, 22.716], [5.241, 8.742, 18.601], [5.109, 2.303, 16.777], [6.035, 4.704, 17.25], [8.862, 0.867, 20.95], [1.895, 3.302, 18.596], [5.36, 8.84, 20.754], [5.294, 4.204, 15.503], [7.039, 9.615, 19.046], [5.363, 6.117, 20.948], [0.241, 2.193, 18.703], [7.109, 8.888, 22.713], [0.017, 4.727, 19.126], [7.112, 3.639, 22.715], [3.521, 9.938, 19.066], [0.109, 3.639, 22.712], [0.112, 5.007, 21.238], [8.862, 7.592, 22.342], [8.863, 6.119, 20.951], [1.873, 5.085, 17.47], [8.948, 3.327, 18.557], [5.966, 7.184, 17.7], [5.616, 5.76, 14.291], [8.554, 4.349, 15.45], [9.272, 6.6, 13.729], [0.138, 7.5, 19.05], [5.617, 5.212, 12.928], [9.146, 4.566, 16.894], [9.11, 2.021, 16.873], [6.988, 5.953, 17.999], [4.075, 2.68, 13.219], [1.986, 2.2, 16.658], [3.316, 7.358, 18.464], [3.61, 0.782, 17.244], [2.232, 2.984, 15.253], [7.128, 1.756, 16.401], [9.831, 3.061, 12.617], [1.777, 8.417, 13.451]]}, "structure_after_r2SCAN": {"cell_angstrom": [10.5, 10.5, 28.0], "elements": "O O O O O O Si O Si Si Si O O O O O Si Si Si O O O O O O Si Si Si O O O Si O O O O Si O O O O Si O O O O Si Si O O Si Si O O Si O O O O O Si Si Si Si O O O Si O O O Si O O Hf O O Hf Hf Hf O O O Hf O O O O Hf O O O Hf O O Hf O O O O Hf O Hf O O Hf O O O O O O Hf Hf Hf O Hf Hf O O O Hf Hf O Hf O O O Hf O Hf O O O O O O O O Hf Hf O O Hf O O Be Be O Be O O Be Be O O In Be In O O", "tags": "01000110010010111010110110011101111010000110111101110000110000011010101022221112112112212212212122211122122221112211111112221112121121212122221111111111111111111", "positions_angstrom": [[2.609, 7.785, 8.27], [6.534, 5.271, 11.536], [5.663, 5.964, 8.487], [4.306, 8.141, 6.322], [8.296, 1.01, 6.158], [8.249, 9.576, 12.555], [9.219, 2.536, 11.129], [8.242, 5.737, 7.482], [5.286, 4.387, 8.421], [0.076, 4.148, 13.378], [10.488, 8.053, 6.436], [6.395, 3.799, 7.411], [0.79, 5.26, 12.402], [2.153, 3.563, 5.702], [5.419, 3.632, 9.831], [1.05, 9.71, 9.637], [1.677, 5.849, 11.168], [8.825, 5.439, 5.996], [1.241, 8.15, 9.131], [3.838, 4.085, 7.759], [4.709, 0.842, 10.266], [3.082, 6.486, 11.794], [0.274, 1.742, 5.992], [7.578, 2.737, 11.159], [6.45, 7.885, 11.635], [6.728, 1.001, 6.489], [0.624, 3.317, 6.236], [4.282, 0.165, 11.71], [7.836, 6.755, 9.745], [9.695, 1.03, 10.733], [6.477, 1.127, 8.117], [5.788, 0.186, 9.254], [1.03, 3.494, 14.437], [4.217, 7.964, 13.793], [5.219, 3.536, 12.464], [6.797, 8.0, 7.506], [0.823, 3.474, 9.366], [1.538, 8.068, 5.918], [9.853, 0.628, 8.186], [2.889, 5.972, 6.247], [6.051, 10.086, 6.065], [3.192, 7.989, 12.556], [1.303, 1.91, 9.528], [4.785, 4.361, 5.342], [3.6, 2.095, 18.617], [1.794, 4.578, 10.109], [3.29, 5.698, 17.525], [0.253, 0.634, 9.536], [9.567, 6.902, 5.698], [9.83, 3.568, 10.031], [6.899, 9.474, 11.718], [7.478, 6.688, 11.311], [9.976, 4.324, 5.666], [4.895, 9.647, 8.386], [7.15, 6.618, 8.299], [6.222, 2.207, 5.505], [3.516, 1.278, 12.548], [1.063, 7.128, 10.375], [7.487, 4.775, 5.233], [0.604, 3.731, 7.79], [3.409, 4.463, 6.225], [5.507, 8.925, 7.068], [6.265, 3.812, 5.791], [6.261, 3.638, 11.18], [3.523, 9.217, 11.523], [0.049, 7.833, 8.088], [9.393, 4.98, 14.193], [2.859, 7.511, 6.686], [8.713, 6.574, 12.25], [9.984, 9.557, 6.087], [6.958, 10.002, 10.156], [9.77, 0.587, 6.579], [8.846, 3.377, 20.515], [1.853, 8.628, 20.522], [7.096, 10.042, 21.001], [3.596, 0.982, 22.529], [7.228, 4.653, 18.959], [0.96, 8.605, 14.943], [5.335, 7.483, 15.35], [5.348, 2.129, 22.103], [4.785, 9.225, 16.528], [8.45, 6.678, 17.634], [3.602, 8.674, 22.48], [0.035, 0.519, 16.902], [9.092, 9.494, 16.742], [1.85, 5.906, 20.713], [7.099, 6.233, 22.525], [0.102, 9.849, 18.758], [7.098, 4.792, 20.999], [1.849, 3.379, 20.518], [7.139, 7.839, 14.868], [5.351, 3.375, 20.516], [3.598, 10.041, 21.004], [7.041, 0.115, 14.912], [8.848, 8.626, 20.519], [8.416, 9.352, 14.547], [0.1, 6.233, 22.527], [5.347, 0.655, 20.715], [7.099, 0.984, 22.525], [9.814, 7.63, 14.5], [10.369, 5.903, 17.37], [1.156, 7.336, 16.542], [8.847, 2.13, 22.1], [3.6, 3.424, 22.474], [3.796, 4.662, 18.728], [1.85, 7.378, 22.105], [1.849, 0.656, 20.714], [0.098, 0.984, 22.527], [3.6, 6.231, 22.525], [1.842, 9.796, 16.663], [5.701, 10.303, 12.419], [3.619, 3.115, 14.475], [0.098, 10.043, 21.003], [3.599, 4.792, 20.999], [8.838, 8.482, 18.413], [10.425, 10.301, 14.858], [5.464, 3.177, 18.429], [1.725, 8.498, 18.322], [7.136, 2.069, 18.351], [4.017, 5.753, 16.083], [7.196, 3.416, 14.935], [5.349, 7.378, 22.101], [1.848, 2.129, 22.103], [0.098, 8.674, 22.478], [5.231, 8.537, 18.384], [5.081, 2.132, 16.536], [6.021, 4.516, 17.019], [8.848, 0.653, 20.712], [1.871, 3.109, 18.373], [5.347, 8.627, 20.516], [5.271, 4.054, 15.28], [7.032, 9.406, 18.818], [5.349, 5.904, 20.71], [0.224, 1.997, 18.49], [7.096, 8.675, 22.475], [0.005, 4.528, 18.886], [7.098, 3.426, 22.477], [3.508, 9.74, 18.838], [0.096, 3.426, 22.474], [0.098, 4.794, 21.0], [8.849, 7.378, 22.104], [8.849, 5.905, 20.713], [1.86, 4.902, 17.256], [8.921, 3.128, 18.34], [5.968, 6.994, 17.473], [5.618, 5.656, 14.125], [8.51, 4.182, 15.267], [9.243, 6.484, 13.647], [0.122, 7.292, 18.815], [5.549, 5.126, 12.768], [9.093, 4.376, 16.702], [9.089, 1.83, 16.652], [6.99, 5.754, 17.765], [4.011, 2.571, 13.09], [1.961, 2.013, 16.461], [3.312, 7.159, 18.254], [3.614, 0.592, 17.014], [2.191, 2.848, 15.111], [7.108, 1.602, 16.149], [9.806, 2.974, 12.556], [1.751, 8.293, 13.208]]}, "run_times": ["melt and quench of 2 cells with the learned potential PET-MAD, 64 runs (161 atoms): 4,097 to 6,039 s each on 4 vCPUs (AMD EPYC).", "r²SCAN relaxation, 128 runs (161 atoms): 120 to 942 s each on 16 vCPUs (AMD EPYC, Intel Xeon).", "HSE06 single point, 4 runs (161 atoms): 430 to 622 s each on 16 vCPUs (AMD EPYC)."]}